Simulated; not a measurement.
{"formula": "PdSi3P2", "space_group": "P1", "property": "band gap under pressure", "method": {"name": "r²SCAN, from cells of slightly less and more volume with the shape and atoms relaxed, at 0 K", "program": "dft", "known_error": "In our tests of r²SCAN on nine mostly stiff crystals without moments, the gap's dE/d ln V was on average 1.0 eV from the measured one and its dE/dP 7 meV per GPa, though a soft crystal's error per GPa can be many times that."}, "caution": "Some of these results are doubtful; see the notes after them.", "values": {"gap_slope_with_pressure_meV_per_GPa": 0.9, "gap_slope_with_log_volume_eV": -0.11, "least_direct_gap_slope_with_log_volume_eV": -3.21, "hydrostatic_bulk_modulus_GPa": 116}, "structure": {"cell": {"a": 4.85, "b": 5.545, "c": 8.098, "alpha": 91.87, "beta": 93.23, "gamma": 108.1}, "sites": [["Pd", "1a", 0, 0, 0], ["Pd", "1a", 0.1436, 0.2787, 0.4409], ["Si", "1a", 0.2051, 0.736, 0.8371], ["Si", "1a", 0.32, 0.0296, 0.2464], ["Si", "1a", 0.4994, 0.3067, 0.6749], ["Si", "1a", 0.7111, 0.6155, 0.111], ["Si", "1a", 0.8085, 0.2443, 0.1962], ["Si", "1a", 0.8124, 0.8882, 0.5132], ["P", "1a", 0.3404, 0.4058, 0.921], ["P", "1a", 0.4399, 0.6766, 0.3257], ["P", "1a", 0.6425, 0.9798, 0.7578], ["P", "1a", 0.9401, 0.5543, 0.6038]], "relaxed_in": "r²SCAN", "starting_structure": "a calculated one from the Alexandria database"}, "ground_state": {"method": "r²SCAN", "program": "dft", "energy_above_hull_meV_per_atom": 7, "band_gap_eV": 0.11, "magnetic_order": "none"}, "notes_on_the_results": {"notes": ["With 1% less and more volume (steps of 0.01 in ln V), and the shape and atoms relaxed, the pressure changes by +1.19 and −1.13 GPa, which is a bulk modulus of 116 GPa. Each 1% of volume changes a by 0.38%, b by 0.30% and c by 0.32%, and the angles too.", "The r²SCAN gap changes by +1 meV when squeezed and by −2 meV when stretched, so dE/d ln V is −0.11 eV and dE/dP is 0.9 meV per GPa.", "The least direct gap changes by +32 meV when squeezed and by −32 meV when stretched, so its dE/d ln V is −3.21 eV and its dE/dP is 27.7 meV per GPa.", "A slope of under 1 eV in the volume is within the method's error, so even its sign is unsure.", "The remaining notes are on the crystal's structure and ground state.", "In r²SCAN, a gap as narrow as this crystal's is often half the real one, or less."]}, "run_times": {"this_property": ["r²SCAN relaxation in a fixed cell, 9 runs (12 atoms, 192 k-points): from 15 s (1 step) to 35 s (5 steps) on 16 vCPUs (AMD EPYC), summing to 3.7 min.", "r²SCAN single point with band energies, 3 runs (12 atoms, 120 k-points, bands at 348 k-points): 17 s each on 16 vCPUs (AMD EPYC), summing to 51 s.", "Together these used 73 vCPU-minutes."]}}